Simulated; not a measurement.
{"formula": "CaPtSb", "space_group": "P-6m2", "property": "Bader charges", "method": {"name": "r²SCAN, with Bader's analysis of the density", "program": "our DFT code", "known_error": "In our tests on over 100 crystals, our DFT code's and VASP's mean charges of an element differed by 0.01 e in the median, and by about 0.3 e at most, in perchlorates, where our DFT code's match a calculation with all the electrons."}, "notes": ["A Bader charge is not an oxidation state: in a salt it's usually smaller, and in an alloy it also counts how the atoms share the space.", "Our own script averages the atoms' charges, and gives any maximum of the density on a bond between two like atoms of a non-metal or metalloid to those atoms.", "Electrons between the atoms, as in an electride, count as an atom's unless the density has a maximum there.", "The values leave out spin–orbit coupling."], "caution": "The crystal's structure or ground state is in some doubt; see the notes after the results.", "structure": {"cell": {"a": 4.507, "c": 4.109}, "sites": [["Ca", "1a", 0, 0, 0], ["Pt", "1d", "1/3", "2/3", 0.5], ["Sb", "1f", "2/3", "1/3", 0.5]], "relaxed_in": "r²SCAN", "starting_structure": "a calculated one from the Alexandria database"}, "values": {"mean_charges_e": {"Ca": 1.47, "Pt": -1.23, "Sb": -0.24}, "mean_basin_volumes_Å3": {"Ca": 14.0, "Pt": 29.6, "Sb": 28.7}}, "ground_state": {"method": "r²SCAN", "program": "our DFT code", "energy_above_hull_meV_per_atom": 51, "magnetic_order": "none"}, "notes_on_the_results": {"notes": ["The remaining notes are on the crystal's structure and ground state.", "The crystal lies 51 meV per atom above another structure of this formula, one from the Materials Project in space group Pnma."]}, "run_times": {"this_property": ["Our DFT code, r²SCAN single point with Bader charges (3 atoms, 3,600 k-points): 26 s on 4 vCPUs (Intel Xeon)."]}}